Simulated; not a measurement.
{"formula": "CsUH2Br8", "space_group": "P-1", "property": "relaxed structure and formation energy", "method": {"name": "r²SCAN+rVV10", "program": "dft", "known_error": "On compounds of Pa to Cm in our tests, with or without rVV10, it missed over 50 measured formation enthalpies by 0.07 to 0.08 eV per atom and 147 volumes by 2.2% on average. Its competing phases and elements may have used any of our builds. Put on one zero, their energies agreed within 0.13 meV per atom in nine of ten, but about one magnetic run in fifty ended in another state."}, "notes": ["A learned potential took the relaxation's first steps, and DFT finished it. No distortion of lower symmetry was looked for, except any that an order of spins or orbitals brings, so the crystal may be unstable against one.", "The values with spin–orbit coupling rest on a further run, with no atom moved and the spins started along c. All the others leave it out. With Pa to Cm we haven't tested the coupling's effect on the formation energy against measurement, and it can differ much between functionals and between programs.", "The hull is built from a list of measured and predicted phases of these elements, in the same method. Most of those were relaxed by a learned potential and then loosely by DFT, which in a few left the potential's cell as it was.", "In our tests the cohesive energies of Th to Cm missed by up to 1 eV per atom.", "A label such as Br1 counts that element's sites, in the structure's order.", "The formation energy is relative to bcc Cs, α-U, H₂ molecules and solid Br₂.", "Our list of phases has no other structure of this formula, so none was compared.", "A partly filled 5f shell has several states in r²SCAN, and a calculation can end in one that is up to 0.1 eV per atom above the lowest, with another gap and another ranking of the magnetic orders.", "The moments on uranium are the spins alone, without the orbital moment, which opposes the spin and is usually as large or larger. The real moments on uranium, and their order, may be quite different, or they may vanish.", "Uranium has no stable isotope, so this crystal is radioactive.", "With spin–orbit coupling a gap in r²SCAN+rVV10 is usually too narrow, so it needn't be nearer the real one than the gap without.", "r²SCAN+rVV10 can choose the wrong magnetic order, or give one to a crystal that really has none."], "caution": "Some of these results are doubtful; see the notes after them.", "structure": {"cell": {"a": 6.812, "b": 6.703, "c": 9.444, "alpha": 91.45, "beta": 61.34, "gamma": 81.4}, "sites": [["Cs", "1a", 0, 0, 0], ["U", "1b", 0, 0, 0.5], ["H", "2i", 0.448, 0.3938, 0.7259], ["Br", "2i", 0.0005, 0.3204, 0.6739], ["Br", "2i", 0.3205, 0.7773, 0.5518], ["Br", "2i", 0.3249, 0.1105, 0.2267], ["Br", "2i", 0.3226, 0.4508, 0.8987]], "relaxed_in": "r²SCAN+rVV10", "before_relaxation": {"source": "a calculated one from the Alexandria database", "space_group": "P-1", "cell": {"a": 7.467, "b": 7.482, "c": 10.134, "alpha": 78.36, "beta": 71.03, "gamma": 75.78}, "sites": [["Cs", "1a", 0, 0, 0], ["U", "1b", 0, 0, 0.5], ["H", "2i", 0.2685, 0.5771, 0.7374], ["Br", "2i", 0.2157, 0.1173, 0.6205], ["Br", "2i", 0.2231, 0.6564, 0.5127], ["Br", "2i", 0.2387, 0.0937, 0.2421], ["Br", "2i", 0.2912, 0.5196, 0.8789]]}}, "values": {"formation_energy_eV_per_atom": -1.194, "energy_above_hull_meV_per_atom": 0, "cohesive_energy_eV_per_atom": 3.14, "band_gap_eV": 1.6, "gap_is_direct": true, "least_direct_gap_eV": 1.6, "density_g_per_cm3": 4.52, "volume_Å3_per_atom": 30.98, "magnetic_order": "antiferromagnetic", "kind_of_order_is_decided_in_this_method": false, "net_moment_μB_per_formula_unit": 0.0, "formation_energy_with_spin_orbit_eV_per_atom": -1.204, "band_gap_with_spin_orbit_eV": 1.36, "dimensions_of_bonding": 3, "is_polar": false, "nearest_neighbours_Å": {"H–Br": 1.44, "U–Br": 2.67, "Cs–Br": 3.8}, "neighbours": {"Cs": "12 Br at 3.80 to 3.97 Å [CsBr₁₂ cuboctahedron]", "U": "6 Br (2 at 2.67, 2 at 2.69 and 2 at 2.71 Å) [UBr₆ octahedron]", "H": "1 Br at 1.44 Å, facing 1 Br at 2.45 Å (Br–H···Br 167°)", "Br1": "1 U at 2.67 Å and 1 Cs at 3.80 Å", "Br2": "1 H at 2.45 Å (bonded to another atom), 1 U at 2.71 Å and 1 Cs at 3.84 Å", "Br3": "1 U at 2.69 Å and 2 Cs at 3.87 and 3.97 Å", "Br4": "1 H at 1.44 Å and 2 Cs at 3.83 and 3.87 Å (Cs–Br–Cs 121°)"}, "lowest_mixture_of_other_formulas": [{"formula": "CsUBr6", "space_group": "R-3m", "share_of_atoms": 0.667, "formation_energy_eV_per_atom": -1.65, "structure_is_by_analogy": true}, {"formula": "HBr", "space_group": "Cmc2_1", "share_of_atoms": 0.333, "formation_energy_eV_per_atom": -0.264, "structure_is_from": "the Materials Project"}], "energy_above_that_mixture_meV_per_atom": -6}, "notes_on_the_results": {"notes": ["The lowest orders that were compared lie within 1 meV per magnetic atom of each other, so in this method the crystal would order only below about 10 K, if at all, unless other pairs of spins couple more strongly.", "The crystal's relaxation moved far from the starting structure.", "The crystal's strongest bonds, judged by their lengths, formed chains before its relaxation, and now form a three-dimensional network. A bond that joins them, Cs–Br, has shortened from 6.07 to 3.83 Å.", "The magnetic order is undecided, since the lowest states are too close to rank with confidence.", "Its gap is called direct or indirect in the zone of the magnetic cell, which is twice as large as the crystal's primitive cell and folds its bands. r²SCAN puts the filled 5f levels of uranium too high and the empty ones too low, so the real gap may be much wider than r²SCAN's, as it was by 1.5 to 2 eV in our tests of three dioxides."]}, "run_times": {"relaxation_and_ground_state": ["The learned potential PET-OMat, first guess at the structure, which DFT may not use (12 atoms): 10 s on 4 vCPUs (AMD EPYC).", "r²SCAN+rVV10 single point, 20 runs (spin-polarised): from 7 s (12 atoms, 24 k-points, light settings) to 56 s (24 atoms, 60 k-points) on 16 vCPUs, summing to 5.0 min.", "r²SCAN+rVV10 single point, 4 runs (12 atoms, 18 k-points, light settings): from 8 s to 11 s (spin-polarised) on 4 vCPUs (Intel Xeon), summing to 41 s.", "r²SCAN+rVV10 relaxation, unconverged (12 atoms, 18 k-points, spin-polarised, 30 steps): 7.8 min on 16 vCPUs (AMD EPYC).", "r²SCAN+rVV10 relaxation (12 atoms, 32 k-points, spin-polarised, 4 steps): 61 s on 16 vCPUs (AMD EPYC).", "r²SCAN+rVV10 single point with band energies, 3 runs (24 atoms, spin-polarised): from 27 s (60 k-points, bands at 29 k-points) to 2.2 min (60 k-points, bands at 68 k-points) on 16 vCPUs, summing to 3.3 min.", "r²SCAN+rVV10+SOC single point with band energies, 2 runs (24 atoms, 12 k-points): 28 s (bands at 13 k-points) and 31 s (with a search for the band edges over many further k-points) on 16 vCPUs (AMD EPYC).", "Together these used 4.9 vCPU-hours."]}}